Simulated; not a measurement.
{"formula": "Rb3SmTb2S6", "space_group": "C2/m", "property": "effective masses", "method": {"name": "r²SCAN+rVV10 without spin–orbit coupling or phonons, as the bare bands' conductivity masses, averaged over each edge's carriers at 300 K", "program": "Our DFT code and BoltzTraP2 26.3.1", "known_error": "We have no test with 4f electrons in the core, and in our tests against HSE06 with spin–orbit coupling, r²SCAN's mean masses were 8% off for the electrons of 12 semiconductors and 13% off for the holes of nine, which were mostly too light."}, "notes": ["A carrier's mass is the harmonic mean over directions.", "The distance to the next band is the least at one k-point, among the states within 0.1 eV of the edge.", "Real 4f levels, which are left out, can lie within the gap, and then take the place of a band edge.", "Spin–orbit coupling splits a degenerate valence top, and can make the holes' density-of-states mass lighter.", "Coordinates of k are in the reciprocal axes of the conventional cell.", "The remaining notes are on the crystal's structure and ground state.", "Sm and Tb are calculated as trivalent, with their 4f electrons held in the core, so those moments and levels are left out. Their PAW files are pslibrary's, regenerated with an added f projector that was set by agreement with VASP.", "Sm's empty 4f level may really lie below the conduction band, and narrow the gap.", "The gap in r²SCAN+rVV10 is usually too narrow, unless a real 4f level lies inside it."], "values": {"electron_mass_mₑ": 0.54, "electron_masses_by_direction_mₑ": {"along a": 0.49, "along b": 0.49, "normal to the ab plane": 0.68}, "electron_density_of_states_mass_mₑ": 1.3, "effective_density_of_conduction_states_at_300_K_per_cm3": 3.9e+19, "conduction_bottom_at": "zone-boundary point k = (0, 1, 0)", "distance_to_the_next_conduction_band_eV": 0.47, "hole_mass_mₑ": 0.88, "hole_masses_by_direction_mₑ": {"along b": 0.63, "along a": 0.63, "normal to the ab plane": 4.1}, "hole_density_of_states_mass_mₑ": 1.8, "effective_density_of_valence_states_at_300_K_per_cm3": 5.9e+19, "valence_top_at": "Γ", "distance_to_the_next_valence_band_eV": 0.0}, "structure": {"cell": {"a": 7.072, "b": 12.25, "c": 7.973, "beta": 107.2}, "sites": [["Rb", "2a", 0, 0, 0], ["Rb", "4g", 0, 0.3341, 0], ["Sm", "2d", 0, 0.5, 0.5], ["Tb", "4h", 0, 0.1667, 0.5], ["S", "4i", 0.2277, 0, 0.6955], ["S", "8j", 0.234, 0.3313, 0.6957]], "relaxed_in": "r²SCAN+rVV10", "starting_structure": "a calculated one from the Alexandria database"}, "ground_state": {"method": "r²SCAN+rVV10", "program": "our DFT code", "energy_above_hull_meV_per_atom": 1, "magnetic_order_without_4f_moments": "none"}, "notes_on_the_results": {"notes": ["Two bands meet at the valence top, to within 5 meV."]}, "run_times": {"this_property": ["Our DFT code, r²SCAN+rVV10 single point with band energies, 6 runs (12 atoms, 30 k-points): from 11 s (bands at 53 k-points) to 28 s (bands at 293 k-points) on 16 vCPUs (Intel Xeon), summing to 1.7 min.", "BoltzTraP2, band interpolation and Boltzmann transport (12 atoms, 6 bands, 784 irreducible k-points): 28 s on 4 vCPUs (AMD EPYC).", "Together these used 30 vCPU-minutes."]}}